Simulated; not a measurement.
{"formula": "Y3RhCu2", "space_group": "P4/mmm", "property": "orbital make-up of the electronic states", "method": {"name": "r²SCAN, with Löwdin's projections of the states", "program": "our DFT code", "known_error": "In our tests on 61 crystals, our DFT code and VASP agreed within 0.05 eV on a centre and 1 point on a share nine times in ten, but another choice of orbitals often changes a share by 10 to 60% of itself, and typically moves a centre by 0.1 eV, or by 0.3 for an early metal's d and 0.7 for a metal's p."}, "notes": ["Our DFT code projects the states on free atoms' orbitals, made orthogonal by Löwdin's method, and our own script averages over energy, so counts and shares are approximate.", "A shell's centre is the mean energy of the middle 80% of its filled states, over all its element's atoms, and its marks are the means around their 10% and 90% points. Its count includes its share of the bonds, so a formally empty shell has one too.", "Energies are from the Fermi level, and states are counted down to −12 eV, or −17 for Y 4d. A shell may have gaps between its marks, so its centre is a mean and needn't be a level. Weight in a distant band can pull a mark far out, and the centre too.", "Densities of states are of both spins, and are converged to about 5%, except beside narrow peaks and in dips. Those at the Fermi level are averaged over about 0.1 eV, so beside a steep edge they take in its tail.", "The rest of the states lies in shells that aren't named, such as most elements' outer s, or in no orbital, as between the atoms. Most metals' empty p shells aren't projected on, so their neighbours' counts and shares take in part of that weight.", "The d shell of Y is wide enough to take in part of the neighbours' states, so its weight in the filled states and at the Fermi level can be too high."], "structure": {"cell": {"a": 3.449, "c": 10.362}, "sites": [["Y", "1a", 0, 0, 0], ["Y", "2g", 0, 0, 0.3374], ["Rh", "1d", 0.5, 0.5, 0.5], ["Cu", "2h", 0.5, 0.5, 0.1694]], "relaxed_in": "r²SCAN", "starting_structure": "a calculated one from the Alexandria database"}, "values": {"filled_shells": {"Y 4d": {"electrons_per_atom": 2.2, "centre_eV": -2.16, "lower_mark_eV": -4.0, "upper_mark_eV": -0.3}, "Rh 4d": {"electrons_per_atom": 8.4, "centre_eV": -2.41, "lower_mark_eV": -3.4, "upper_mark_eV": -1.4}, "Cu 3d": {"electrons_per_atom": 9.7, "centre_eV": -3.2, "lower_mark_eV": -3.6, "upper_mark_eV": -2.7}}, "states_at_the_fermi_level_per_eV_per_atom": 0.67, "mean_states_per_eV_per_atom_in_ranges_from_the_fermi_level": {"−1.5 to 0 eV": 0.5, "−0.3 to 0 eV": 0.65, "0 to 0.3 eV": 0.6, "0 to 1.5 eV": 0.7}, "shares_at_the_fermi_level_percent": {"Y 4d": 52, "Rh 4d": 17, "Cu 3d": 5, "the rest": 27}, "states_at_the_fermi_level_per_eV_per_atom_of_its_element": {"Y 4d": 0.69, "Rh 4d": 0.67, "Cu 3d": 0.097}}, "ground_state": {"method": "r²SCAN", "program": "our DFT code", "energy_above_hull_meV_per_atom": 37, "magnetic_order": "none"}, "notes_on_the_results": {"notes": ["Within 1.5 eV of the Fermi level the density of states, per eV and atom and averaged over about 0.1 eV, is highest (0.92) at +0.70 eV. It stays above half of that from −0.97 to +1.18 eV. Within 1.5 eV of the Fermi level it is lowest (0.32) at −1.10 eV."]}, "run_times": {"this_property": ["Our DFT code, r²SCAN single point with density of states (6 atoms, 400 k-points, 2,527-point k-mesh for the density of states): 24 s on 4 vCPUs (AMD EPYC)."]}}